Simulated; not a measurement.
{"formula": "WO3", "space_group": "Pbcm", "property": "Seebeck coefficient against doping and temperature", "of": {"carriers": "electrons"}, "method": {"name": "Boltzmann equation at a constant relaxation time, on r²SCAN's bands with spin–orbit coupling", "program": "The DFT code and BoltzTraP2 26.3.1"}, "notes": ["BoltzTraP2 interpolated the bands from 563 k-points that symmetry leaves distinct, and misses further points near the edges by about 1 meV.", "Each mass is that of one parabolic band with as many electrons and the same conductivity or Seebeck coefficient.", "While one sign of carrier conducts, the coefficient depends on how the relaxation time changes with energy, and not on its length. The second set of values has scattering in proportion to the density of states, which in doped crystals missed measurements by more, nearly always falling short, and sometimes had the wrong sign.", "The highest power factor is sought among the dopings of 10¹⁷ to 10²¹ per cm³ that give the coefficient the carriers' own sign, and leave the Fermi level within 0.5 eV of the gap.", "Doping only moves the Fermi level in the static crystal's bands, which is crude at 10²¹ per cm³. Phonon drag and polarons are left out, and whether the crystal can be so doped or so heated isn't calculated.", "The remaining notes are on the crystal's structure and ground state.", "A real form can lie above another if it is made at high pressure or temperature. DFT can also misrank two forms, as r²SCAN puts rutile above anatase, and hcp Co above bcc.", "The gap in r²SCAN is typically 20 to 30% too narrow, by our tests."], "caution": "Some of these results are doubtful; see the notes after them.", "structure": {"cell": {"a": 3.874, "b": 7.728, "c": 7.461}, "sites": [["W", "4d", 0.0495, 0.2182, 0.25], ["O", "4c", 0.9957, 0.25, 0], ["O", "4d", 0.005, 0.9905, 0.25], ["O", "4d", 0.4958, 0.7374, 0.25]], "relaxed_in": "r²SCAN", "starting_structure": "a calculated one from the Materials Project"}, "values": {"net_doping_per_cm3": [1e+18, 1e+19, 1e+20, 1e+21], "seebeck_coefficient_microvolt_per_K": {"300 K": [-518, -322, -145, -22], "600 K": [-600, -402, -208, -47], "900 K": [-642, -443, -247, -76]}, "seebeck_coefficient_with_scattering_by_density_of_states_microvolt_per_K": {"300 K": [-450, -258, -112, -10], "600 K": [-560, -364, -182, -19], "900 K": [-609, -412, -219, -33]}, "seebeck_coefficient_by_axis_microvolt_per_K": {"a": {"300 K": [-454, -257, -80, -117], "600 K": [-559, -364, -193, -269], "900 K": [-780, -588, -424, -310]}, "b": {"300 K": [-518, -322, -145, -22], "600 K": [-601, -403, -209, -46], "900 K": [-641, -443, -246, -70]}, "c": {"300 K": [-518, -323, -146, -20], "600 K": [-600, -402, -208, -45], "900 K": [-640, -442, -245, -71]}}, "conductivity_over_relaxation_time_1e18_per_ohm_m_s": {"300 K": [0.063, 0.62, 6.2, 51], "600 K": [0.061, 0.6, 6.0, 50], "900 K": [0.058, 0.58, 5.7, 48]}, "conductivity_over_relaxation_time_by_axis_1e18_per_ohm_m_s": {"a": {"300 K": [0.0016, 0.015, 0.095, 0.65], "600 K": [0.00092, 0.009, 0.074, 1.5], "900 K": [0.001, 0.01, 0.1, 3.2]}, "b": {"300 K": [0.082, 0.82, 8.1, 68], "600 K": [0.079, 0.79, 7.8, 66], "900 K": [0.076, 0.76, 7.5, 62]}, "c": {"300 K": [0.1, 1.0, 10, 85], "600 K": [0.1, 1.0, 10, 82], "900 K": [0.097, 0.97, 9.5, 78]}}, "undoped_seebeck_coefficient_microvolt_per_K": {"900 K": -618}, "undoped_seebeck_coefficient_with_scattering_by_density_of_states_microvolt_per_K": {"900 K": -1020}, "undoped_seebeck_coefficient_by_axis_microvolt_per_K": {"a": {"900 K": 1130}, "b": {"900 K": -693}, "c": {"900 K": -730}}, "undoped_conductivity_over_relaxation_time_1e18_per_ohm_m_s": {"900 K": 0.00026}, "undoped_conductivity_over_relaxation_time_by_axis_1e18_per_ohm_m_s": {"a": {"900 K": 4.1e-05}, "b": {"900 K": 0.00033}, "c": {"900 K": 0.00041}}, "undoped_carriers_of_each_sign_per_cm3": {"900 K": 3600000000000000.0}, "fermi_level_above_the_conduction_band_bottom_eV": {"300 K": [-0.09, -0.02, 0.06, 0.33], "600 K": [-0.23, -0.11, 0.03, 0.32], "900 K": [-0.4, -0.21, -0.02, 0.3]}, "conductivity_mass_in_electron_masses": {"300 K": [0.45, 0.45, 0.46, 0.55], "600 K": [0.47, 0.47, 0.47, 0.56], "900 K": [0.49, 0.49, 0.49, 0.59]}, "seebeck_mass_in_electron_masses": {"300 K": [1.2, 1.2, 1.3, 0.72], "600 K": [1.1, 1.1, 1.1, 0.8], "900 K": [1.1, 1.0, 1.0, 0.87]}, "highest_power_factor_over_relaxation_time_1e10_W_per_m_K2_s": {"300 K": 13, "600 K": 28, "900 K": 41}, "doping_at_that_power_factor_per_cm3": {"300 K": 1e+20, "600 K": 2e+20, "900 K": 3e+20}, "seebeck_coefficient_at_that_power_factor_microvolt_per_K": {"300 K": -140, "600 K": -165, "900 K": -168}, "gap_of_these_bands_eV": 1.83}, "ground_state": {"method": "r²SCAN", "program": "dft", "energy_above_hull_meV_per_atom": 7, "magnetic_order": "none"}, "notes_on_the_results": {"notes": ["The bands have a gap of 1.83 eV, against a gap of 1.90 eV without spin–orbit coupling.", "Within 0.3 eV of their bottom, the conduction bands have minima at Γ (one valley).", "The undoped values hang on the gap, and the coefficient above all on the assumption that electrons and holes have the same relaxation time. At 900 K they hold only for a perfect crystal, since a real one's defects can outnumber so few carriers. At 900 K the coefficient can be tens of μV/K off, since the sums count no state over 18 kT from the Fermi level. At 300 and 600 K the gap is too wide for the sums to give them.", "The values without an axis are for grains of all orientations side by side. It can conduct under 5% as well along a as it does at best, so the coefficient there is of little use.", "The remaining notes are on the crystal's structure and ground state.", "The crystal's relaxation began in space group P2_1/c with 16 atoms in the primitive cell, and ended within 0.03 Å of the higher symmetry of space group Pbcm.", "The crystal lies 7 meV per atom above another structure of this formula, a measured one (COD 2106293) in space group P-1."], "on_the_method": {"known_error": "In our only tests with gaps over 1 eV in r²SCAN, on three oxides and TiCoSb, whose gaps reach 2.2 eV, it fell short of all 14 measured coefficients, typically by a third."}}, "run_times": {"this_property": ["r²SCAN+SOC single point with band energies, 3 runs (16 atoms, 54 k-points): from 23 s (bands at 63 k-points) to 62 s (bands at 262 k-points) on 16 vCPUs (AMD EPYC), summing to 2.4 min.", "BoltzTraP2, band interpolation and Boltzmann transport (16 atoms, 17 bands, 563 irreducible k-points): 6 s on 4 vCPUs (AMD EPYC).", "BoltzTraP2, band interpolation and search for valleys (16 atoms, 17 bands, 563 irreducible k-points): 4 s on 4 vCPUs (AMD EPYC).", "Together these used 39 vCPU-minutes."]}}